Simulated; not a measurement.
{"formula": "CrFe2", "space_group": "P-3m1", "property": "plasma frequency and Fermi velocity", "method": {"name": "r²SCAN", "program": "The DFT code and BoltzTraP2 26.3.1", "known_error": "In our tests on 28 metals, its plasma frequencies missed the measured ones by 13% in the median and were mostly too high, most of all in the magnets Fe and FeSn, at 1.7 and 2.6 times the measured."}, "notes": ["BoltzTraP2 interpolated the bands from 619 irreducible k-points. The sums over the Fermi surface are at 300 K, without spin–orbit coupling. The plasma frequency is Drude's, unscreened. All electrons are taken to have one mean free path λ, which isn't calculated. Correlations that make electrons heavier are left out.", "These are the figures of the magnetic order that is given, and can change much with that order.", "The remaining notes are on the crystal's structure and ground state.", "r²SCAN puts the magnetic metals Cr, Fe and Co too low in energy beside many of their compounds, so one that has been made can seem unstable, most of all where that element is among its competing phases.", "r²SCAN can give a metal moments that are too large, or that the real one lacks, and can choose the wrong order."], "caution": "The crystal's structure or ground state is in some doubt; see the notes after the results.", "values": {"plasma_frequency_eV": 5.24, "rms_fermi_velocity_1e5_m_per_s": 3.81, "resistivity_times_mean_free_path_1e-16_ohm_m2": 7.58, "lowest_plasma_frequency_eV": 4.78, "highest_plasma_frequency_eV": 6.04, "resistivity_times_mean_free_path_along_best_axis_1e-16_ohm_m2": 5.94, "resistivity_times_mean_free_path_along_worst_axis_1e-16_ohm_m2": 8.79, "spin_polarisation_of_current_percent": 5}, "structure": {"cell": {"a": 4.038, "c": 2.432}, "sites": [["Cr", "1a", 0, 0, 0], ["Fe", "2d", "1/3", "2/3", 0.3318]], "relaxed_in": "r²SCAN", "starting_structure": "a calculated one from the Alexandria database"}, "ground_state": {"method": "r²SCAN", "program": "dft", "energy_above_hull_meV_per_atom": 190, "magnetic_order": "ferrimagnetic"}, "notes_on_the_results": {"notes": ["The plasma frequency is 4.78 eV in the ab plane and 6.04 along c, with a root mean square of 5.24.", "The resistivity times λ is 8.79 × 10⁻¹⁶ Ω m² in the ab plane and 5.94 along c, with a harmonic mean of 7.58.", "The mean plasma frequency is 3.79 eV for the majority spin and 3.61 eV for the minority spin, which add in squares. In these sums the two spins have 0.58 and 0.24 states per eV and atom, with root-mean-square velocities of 3.29 and 4.84 × 10⁵ m/s. With one relaxation time, the current's spin polarisation is 5%, in favour of the majority spin.", "The remaining notes are on the crystal's structure and ground state.", "Learned potentials relaxed some other structures of this formula and put them higher, and DFT didn't calculate them, so one may still be lower."]}, "run_times": {"this_property": ["r²SCAN single point with band energies (3 atoms, 6,561 k-points, bands at 255 k-points, spin-polarised): 25 s on 4 vCPUs (AMD EPYC).", "r²SCAN single point with band energies, 2 runs (3 atoms, 6,561 k-points, spin-polarised): 11 s (bands at 320 k-points) and 13 s (bands at 619 k-points) on 16 vCPUs (AMD EPYC).", "BoltzTraP2, band interpolation and Boltzmann transport, 2 runs (3 atoms, 7 bands): 11 s (255 irreducible k-points) and 12 s (619 irreducible k-points) on 4 vCPUs (AMD EPYC).", "Together these used 9.6 vCPU-minutes."]}}